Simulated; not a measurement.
{"formula": "MnInIBr2", "space_group": "P2_1/m", "property": "effective masses", "method": {"name": "r²SCAN+U+rVV10 without spin–orbit coupling or phonons, as the bare bands' conductivity masses, averaged over each edge's carriers at 300 K", "program": "The DFT code and BoltzTraP2 26.3.1", "known_error": "We have no test on magnets, whose masses depend strongly on the functional and the U."}, "notes": ["The layers lie in the ab plane.", "A carrier's mass is the harmonic mean over directions.", "The distance to the next band is the least at one k-point, among the states within 0.1 eV of the edge.", "Spin–orbit coupling on its heavy atoms can change the masses markedly.", "The moments are held in their order, which a real crystal may have lost at 300 K. Another order, even of nearly the same energy, can halve or double a heavy mass.", "These masses can depend strongly on the U, and with the same U two codes differed by a quarter in one of our tests. Real carriers in such a crystal may hop as small polarons, which are left out.", "The remaining notes are on the crystal's structure and ground state.", "In our tests on five chlorides and bromides, the gap in r²SCAN with a U was up to 1.5 eV too narrow.", "r²SCAN+U+rVV10 can choose the wrong magnetic order, or give one to a crystal that really has none."], "caution": "The crystal's structure or ground state is in some doubt; see the notes after the results.", "structure": {"cell": {"a": 6.67, "b": 4.101, "c": 12.93, "beta": 101.16}, "sites": [["Mn", "2e", 0.0068, 0.25, 0.1894], ["In", "2e", 0.3938, 0.25, 0.5948], ["I", "2e", 0.4186, 0.25, 0.2121], ["Br", "2e", 0.152, 0.25, 0.9076], ["Br", "2e", -0.044, 0.25, 0.3776]], "relaxed_in": "r²SCAN+U+rVV10 (U = 1.7 eV on Mn)", "starting_structure": "a calculated one from the Alexandria database"}, "values": {"electron_mass_mₑ": 1.1, "electron_masses_by_direction_mₑ": {"along b": 0.57, "along a": 1.2, "normal to the ab plane": 7.9}, "electron_mass_within_layers_mₑ": 0.76, "electron_density_of_states_mass_mₑ": 2.1, "effective_density_of_conduction_states_at_300_K_per_cm3": 7.5e+19, "distance_to_the_next_conduction_band_of_its_spin_eV": 0.0, "hole_mass_mₑ": 1.4, "hole_masses_by_direction_mₑ": {"along b": 0.94, "at 4° from a": 1.1, "at 4° from the normal to the ab plane": 8.3}, "hole_mass_within_layers_mₑ": 1.0, "hole_density_of_states_mass_mₑ": 2.7, "effective_density_of_valence_states_at_300_K_per_cm3": 1.1e+20, "distance_to_the_next_valence_band_of_its_spin_eV": 0.56}, "ground_state": {"method": "r²SCAN+U+rVV10", "program": "dft", "energy_above_hull_meV_per_atom": 107, "magnetic_order": "antiferromagnetic"}, "notes_on_the_results": {"notes": ["The magnetic cell is twice as large as the crystal's primitive cell. That folds the bands, so the next band can be the same one, brought from another wavevector.", "The remaining notes are on the crystal's structure and ground state.", "The crystal's relaxation moved far from the starting structure."]}, "run_times": {"this_property": ["r²SCAN+U+rVV10 single point with band energies, 7 runs (20 atoms, 72 k-points, spin-polarised): from 71 s (bands at 2 k-points) to 4.4 min (bands at 320 k-points) on 16 vCPUs (Intel Xeon), summing to 19 min.", "BoltzTraP2, band interpolation and Boltzmann transport (20 atoms, 10 bands, 726 irreducible k-points): 26 s on 4 vCPUs (Intel Xeon).", "Together these used 5.0 vCPU-hours."]}}